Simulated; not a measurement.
{"material": "amorphous Sc₀.₇Ta₀.₃O₁.₈ on GaN", "family": "amorphous insulators on GaN and silicon carbide", "design": {"channel": "GaN", "host": "Sc", "guest": "Ta", "share": 0.3, "nitrogen": 0}, "what": "one cell of amorphous Sc₀.₇Ta₀.₃O₁.₈", "formula": "Sc25Ta11O65", "method": "Quenched from the melt with the learned potential PET-MAD, which also gave the vibrations, and relaxed with its cell in r²SCAN (our DFT code). The gap with vibrations is from one snapshot, so its difference from the gap at rest is noisy. A gap is at Γ. It passes over one filled level for every 20 anions, and up to as many empty ones that are spread over fewer than ten atoms. Our DFT code is version 0.2.0, and VASP is version 6.6.1, in our patched build r10. PET-MAD gives forces in two ways, as the gradient of its energy and by a quicker direct prediction, which needn't agree with it. This cell was quenched with the gradient, and the glasses in the method's own check against measurements with the direct forces. The optical permittivity is from r²SCAN in VASP.", "check_against_measurements": {"summary": "Barriers for holes were compared with 18 photoemission values from three groups, mostly of simple oxides on GaN. A change of insulator within one group's values was 0.63 eV off, against 1.03 eV for predicting no change, but among the metal oxides alone it was hardly better than predicting no change. Barriers for electrons failed the same check (1.6 eV off, no better than no change), and oxynitrides, the interface's own dipole and the other properties are unchecked.", "properties": {"barrier for holes": {"bar": "missed, with an error in a change of 0.63 eV, where 0.5 was allowed and predicting no change gives 1.03", "least_change_taken_as_resolved": "0.65 eV"}}, "failed": {"barrier for electrons": "an error in a change of 1.63 eV, against a bar of 0.50 and 1.60 for predicting no change"}}, "known_limit": "Against 12 measured cases on GaN and SiC, ten of this method's conduction edges were within about 0.8 eV, as often high as low. MgO's was about 3 eV too low, and that of an oxide of Al and Ti 1.5 eV too high. So a change in the barrier for electrons between insulators was no better than predicting none.", "caveats": ["By our own rule, a cell is partly crystallised if its cations' strongest Bragg peak is over half a perfect crystal's. Glassy ones have 0.15 to 0.4 of it, and some lie between.", "The hybrid's gaps of these glasses can miss those of real films by about 2 eV either way. Silica's is 9.9 eV against a measured 8.9 (Afanas'ev and Stesmans, 2000), and MgO's barriers on GaN are 2.3 eV for holes and 0.1 for electrons, against a measured 1.2 and 2.8 (Supardan and colleagues, 2019)."], "quench_ps": 13.8, "partly_crystallised": false, "density_g_cm3": 5.058, "optical_permittivity_zz": 4.003, "gap_ev": {"r2scan": 4.271, "hse06": 5.373, "dielectric_dependent_pbe0": 6.142, "dielectric_dependent_pbe0_with_vibrations": 5.631}, "cations": {"Sc": {"anions_around": 5.68, "median_bond_angstrom": 2.106}, "Ta": {"anions_around": 5.818, "median_bond_angstrom": 1.957}}, "largest_force_left_ev_angstrom": 0.03, "structure_from_learned_potential": {"lattice_angstrom": [[11.089, 0.0, 0.0], [0.0, 11.089, 0.0], [0.0, 0.0, 11.089]], "sites_fractional": [["O", 0.8917, 0.8618, 0.0394], ["O", 0.2454, 0.8365, 0.7033], ["O", 0.2897, 0.4322, 0.5052], ["O", 0.8188, 0.1307, 0.1052], ["Sc", 0.8169, 0.8193, 0.1991], ["Ta", 0.226, 0.8883, 0.1254], ["O", 0.625, 0.1012, 0.4723], ["Sc", 0.2986, 0.5821, 0.1379], ["O", 0.9931, 0.4933, 0.3724], ["O", 0.064, 0.2861, 0.3957], ["Sc", 0.9391, 0.0419, 0.0104], ["O", 0.042, 0.7537, 0.4813], ["Ta", 0.5529, 0.0716, 0.6466], ["O", 0.4833, 0.0833, 0.801], ["O", 0.6695, 0.7301, 0.1466], ["Sc", 0.177, 0.4255, 0.3508], ["Sc", 0.8733, 0.0179, 0.6564], ["Sc", 0.0308, 0.5791, 0.8564], ["O", 0.2438, 0.2365, 0.8154], ["Sc", 0.5227, 0.8235, 0.2475], ["O", 0.1216, 0.8267, 0.2459], ["Ta", 0.9528, 0.5235, 0.1826], ["Ta", 0.0549, 0.2901, 0.7959], ["Sc", 0.2132, 0.1001, 0.9375], ["O", 0.617, 0.574, 0.9363], ["O", 0.4235, 0.009, 0.5215], ["O", 0.889, 0.1373, 0.4612], ["O", 0.77, 0.9347, 0.5214], ["O", 0.4882, 0.23, 0.5909], ["O", 0.812, 0.3822, 0.5322], ["Ta", 0.3125, 0.0519, 0.4002], ["O", 0.8707, 0.8284, 0.6903], ["O", 0.1209, 0.505, 0.1718], ["Sc", 0.9508, 0.6018, 0.5046], ["O", 0.5571, 0.3426, 0.2252], ["O", 0.4259, 0.1603, 0.3148], ["O", 0.9019, 0.6704, 0.2423], ["O", 0.5605, 0.8962, 0.6486], ["O", 0.9209, 0.5387, 0.017], ["O", 0.3738, 0.423, 0.0519], ["Ta", 0.4097, 0.28, 0.1578], ["Sc", 0.3895, 0.8264, 0.5644], ["Sc", 0.792, 0.2938, 0.6873], ["Sc", 0.2291, 0.5377, 0.6525], ["O", 0.2502, 0.8882, 0.4486], ["O", 0.6747, 0.4309, 0.7363], ["O", 0.6792, 0.9309, 0.278], ["Ta", 0.7606, 0.0399, 0.3869], ["O", 0.0433, 0.1606, 0.9134], ["Sc", 0.3241, 0.2937, 0.6305], ["Ta", 0.8642, 0.8097, 0.8702], ["O", 0.8893, 0.9868, 0.8434], ["O", 0.0561, 0.6064, 0.6608], ["O", 0.9123, 0.9353, 0.322], ["O", 0.3029, 0.94, 0.9584], ["O", 0.3446, 0.6513, 0.5851], ["O", 0.7149, 0.1234, 0.6915], ["O", 0.9614, 0.1883, 0.6794], ["Sc", 0.2685, 0.7669, 0.867], ["Sc", 0.2834, 0.4081, 0.8952], ["O", 0.2779, 0.3195, 0.2465], ["O", 0.3412, 0.1657, 0.0432], ["O", 0.8481, 0.3843, 0.2104], ["Sc", 0.5167, 0.5614, 0.7825], ["O", 0.782, 0.6483, 0.5112], ["O", 0.7307, 0.3465, 0.9982], ["O", 0.3039, 0.5668, 0.3087], ["O", 0.1371, 0.3591, 0.6608], ["Sc", 0.0695, 0.1599, 0.5145], ["Ta", 0.5693, 0.7325, 0.0019], ["O", 0.2535, 0.1621, 0.5223], ["O", 0.3816, 0.4376, 0.7447], ["O", 0.0502, 0.7702, 0.852], ["O", 0.1142, 0.0085, 0.0763], ["O", 0.2246, 0.5854, 0.8399], ["Ta", 0.0687, 0.8985, 0.3928], ["O", 0.1386, 0.0583, 0.3548], ["O", 0.3509, 0.9382, 0.2328], ["Sc", 0.8893, 0.3162, 0.38], ["O", 0.5663, 0.1719, 0.0801], ["Sc", 0.073, 0.8055, 0.6636], ["O", 0.0378, 0.9717, 0.5668], ["O", 0.4474, 0.6918, 0.1296], ["O", 0.9076, 0.3861, 0.799], ["O", 0.8555, 0.6388, 0.8266], ["O", 0.4433, 0.712, 0.8732], ["Sc", 0.5587, 0.2629, 0.4054], ["Sc", 0.6785, 0.5085, 0.5632], ["Ta", 0.7094, 0.2566, 0.134], ["Sc", 0.7726, 0.4877, 0.8965], ["O", 0.6949, 0.8053, 0.8908], ["Sc", 0.7039, 0.7843, 0.6089], ["O", 0.2231, 0.7345, 0.052], ["O", 0.5533, 0.4447, 0.4557], ["O", 0.5883, 0.6438, 0.6468], ["O", 0.5345, 0.8985, 0.0505], ["O", 0.4844, 0.7534, 0.4088], ["Sc", 0.4205, 0.5736, 0.4407], ["O", 0.7286, 0.2134, 0.3154], ["Sc", 0.4795, 0.0465, 0.9775], ["O", 0.1047, 0.4084, 0.9134]]}, "structure_after_r2scan": {"lattice_angstrom": [[11.068, -0.142, 0.07], [-0.142, 11.164, -0.06], [0.07, -0.06, 11.04]], "sites_fractional": [["O", 0.8903, 0.8606, 0.0398], ["O", 0.2463, 0.838, 0.7025], ["O", 0.2917, 0.4317, 0.5047], ["O", 0.8186, 0.1317, 0.1026], ["Sc", 0.818, 0.816, 0.2018], ["Ta", 0.2255, 0.8893, 0.1223], ["O", 0.6261, 0.1007, 0.4742], ["Sc", 0.299, 0.5842, 0.1378], ["O", 0.9944, 0.491, 0.3722], ["O", 0.0651, 0.2868, 0.397], ["Sc", 0.9405, 0.0409, 0.0117], ["O", 0.0405, 0.756, 0.4806], ["Ta", 0.5506, 0.0708, 0.647], ["O", 0.4794, 0.083, 0.8022], ["O", 0.6683, 0.7308, 0.1466], ["Sc", 0.1798, 0.4248, 0.3496], ["Sc", 0.872, 0.0172, 0.6595], ["Sc", 0.0305, 0.5793, 0.8561], ["O", 0.243, 0.2406, 0.8157], ["Sc", 0.5216, 0.826, 0.2463], ["O", 0.1177, 0.8291, 0.2435], ["Ta", 0.9543, 0.5234, 0.1843], ["Ta", 0.0531, 0.2904, 0.7988], ["Sc", 0.2153, 0.0989, 0.9329], ["O", 0.6185, 0.5744, 0.9397], ["O", 0.4198, 0.011, 0.5243], ["O", 0.8898, 0.1386, 0.4601], ["O", 0.7684, 0.9346, 0.5221], ["O", 0.4904, 0.23, 0.5934], ["O", 0.8096, 0.3796, 0.5327], ["Ta", 0.3121, 0.0545, 0.4019], ["O", 0.8697, 0.8267, 0.6895], ["O", 0.123, 0.5059, 0.1713], ["Sc", 0.9511, 0.6028, 0.5027], ["O", 0.5601, 0.343, 0.2247], ["O", 0.4272, 0.1612, 0.3163], ["O", 0.9001, 0.6674, 0.2457], ["O", 0.5566, 0.8957, 0.6459], ["O", 0.9222, 0.5388, 0.0188], ["O", 0.374, 0.4228, 0.0528], ["Ta", 0.4109, 0.2816, 0.1564], ["Sc", 0.3864, 0.8278, 0.5599], ["Sc", 0.7893, 0.2939, 0.6892], ["Sc", 0.2274, 0.5369, 0.6512], ["O", 0.2475, 0.8902, 0.4452], ["O", 0.6742, 0.4325, 0.7381], ["O", 0.6805, 0.9304, 0.2771], ["Ta", 0.7609, 0.0397, 0.3881], ["O", 0.0454, 0.1607, 0.9144], ["Sc", 0.327, 0.2968, 0.6308], ["Ta", 0.8657, 0.8079, 0.8696], ["O", 0.8933, 0.9846, 0.8439], ["O", 0.0557, 0.6067, 0.6585], ["O", 0.9124, 0.9359, 0.3226], ["O", 0.3051, 0.9403, 0.9564], ["O", 0.3389, 0.6538, 0.58], ["O", 0.7138, 0.122, 0.6943], ["O", 0.9584, 0.1884, 0.6815], ["Sc", 0.2712, 0.766, 0.8649], ["Sc", 0.2811, 0.4098, 0.896], ["O", 0.2784, 0.315, 0.2476], ["O", 0.3412, 0.1666, 0.0413], ["O", 0.8493, 0.3835, 0.2101], ["Sc", 0.5209, 0.5585, 0.7846], ["O", 0.7827, 0.648, 0.513], ["O", 0.7304, 0.3444, 0.9976], ["O", 0.3086, 0.5643, 0.3083], ["O", 0.1378, 0.3585, 0.6628], ["Sc", 0.0694, 0.1627, 0.5161], ["Ta", 0.5704, 0.7334, 0.0012], ["O", 0.2532, 0.1632, 0.5254], ["O", 0.3809, 0.4415, 0.7447], ["O", 0.051, 0.7705, 0.8507], ["O", 0.1156, 0.0075, 0.072], ["O", 0.2224, 0.586, 0.8383], ["Ta", 0.0678, 0.9005, 0.3927], ["O", 0.1392, 0.0606, 0.3563], ["O", 0.3505, 0.9397, 0.2296], ["Sc", 0.8905, 0.3151, 0.3802], ["O", 0.5649, 0.1703, 0.0818], ["Sc", 0.0734, 0.8063, 0.6624], ["O", 0.0366, 0.9738, 0.568], ["O", 0.4459, 0.6956, 0.1299], ["O", 0.9066, 0.3857, 0.8], ["O", 0.8565, 0.6375, 0.8283], ["O", 0.4441, 0.7073, 0.8749], ["Sc", 0.562, 0.262, 0.4066], ["Sc", 0.6793, 0.5062, 0.5635], ["Ta", 0.7101, 0.2551, 0.1338], ["Sc", 0.7716, 0.4875, 0.8996], ["O", 0.6951, 0.8026, 0.8849], ["Sc", 0.7012, 0.7833, 0.6088], ["O", 0.2234, 0.7351, 0.0505], ["O", 0.5531, 0.4425, 0.4563], ["O", 0.5844, 0.6406, 0.6431], ["O", 0.5389, 0.8989, 0.0478], ["O", 0.4851, 0.7544, 0.408], ["Sc", 0.4241, 0.5733, 0.4417], ["O", 0.729, 0.2114, 0.3149], ["Sc", 0.4781, 0.044, 0.9788], ["O", 0.1021, 0.4103, 0.9155]]}, "run_times": ["r²SCAN and HSE06 on the channel's crystal in our DFT code (4 atoms): 11 s on 16 vCPUs (Intel Xeon).", "melt and quench of the insulator on the channel with PET-MAD, 10 runs (289 atoms): 816 to 2,379 s each on 16 vCPUs (AMD EPYC, Intel Xeon).", "r²SCAN relaxation of the stack in our DFT code, 10 runs (379 atoms): 328 to 994 s each on 16 vCPUs (AMD EPYC, Intel Xeon).", "melt, quench and vibrations of the glass with PET-MAD, on its energy's gradient, 6 runs (101 atoms): 2,074 to 4,147 s each on 4 vCPUs (AMD EPYC, Intel Xeon).", "r²SCAN relaxation of the glass in our DFT code, 6 runs (101 atoms): 94 to 282 s each on 16 vCPUs (AMD EPYC, Intel Xeon).", "levels of the glass in our DFT code, once with HSE06 and twice with dielectric-dependent PBE0, 6 runs (101 atoms): 212 to 426 s each on 16 vCPUs (AMD EPYC, Intel Xeon)."]}